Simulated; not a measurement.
{"material": "amorphous SiO₂/largely crystalline HfO₂ with an oxide layer of 50% Sr and 50% Zr", "family": "dipole layers between amorphous silica and largely crystalline hafnia", "design": {"dopant": "Zr", "codopant": "Sr", "share": 50}, "added_cations_1e14_per_cm2": {"Sr": 3.63, "Zr": 3.63}, "method": "Learned potentials made this structure. NEP89 quenched the two films, and PET-MAD relaxed them, and then, with every mass set to 25 u, melted the middle of the stack at 5000 K, held it at 3200 K for 4.5 ps, cooled it to 1400 K in 9 ps and then to 100 K, and relaxed it. r²SCAN at 500 eV (PAW, Γ point, dipole correction) then relaxed it for up to 12 steps, towards 0.12 eV/Å. Atoms tagged 0 stayed where the potentials put them, and those tagged 2 moved as one body. The undoped stacks' and crystalline oxides' values were calculated beforehand in the DFT code, with the same PAW files. A threshold shift is the vacuum step of a blank, which is the same stack with a layer of HfO₂, less this stack's.", "check_against_measurements": "This method missed its check: for six elements, differences between mean shifts were 0.32 V off, where 0.25 was allowed and predicting no change gives 0.44. That supports a large change's direction, and not its size. The other quantities are unchecked. Measured with Sr alone, in other stacks: the most negative of five caps of unknown dose (Kirsch et al., Applied Physics Letters, 2008), whose shifts were 0.25 to 0.6 V in size (Sivasubramani et al., VLSI Symposium 2007). No measured shift was compared for Zr.", "limits": "There is no silicon channel, gate metal or fixed charge, and the layer was put at the interface by hand. The potentials have no explicit long-range electrostatics. PET-MAD's energies favour large dipoles more than r²SCAN's do, so it probably exaggerates differences between layers. The slab's free faces can set its gap. The melt's height is fixed by an assumed volume for each oxide, which the added thickness mostly repeats.", "note": "This is one small glass. Its step scatters from glass to glass by 0.6 to 1.2 V, depending on the layer, so only the mean of many is a prediction. A state's shares are as the DFT code divides it among the atoms, and another division would give other shares.", "zero_of_the_shifts": "The blank only adds HfO₂ to HfO₂, which should shift nothing, yet its vacuum step lies 0.26 ± 0.05 V from that of the stack with no layer, for an unknown cause. So the zero of these shifts is unsure by about that much, and those from the blank were mostly more negative than the measured ones.", "threshold_shift_of_all_cells_V": {"mean": -0.602, "standard_error": 0.078, "cells": 128, "mean_from_the_stack_with_no_layer": -0.338}, "r2SCAN": {"vacuum_step_hafnia_less_silica_eV": 1.916, "slab_gap_eV": 1.417, "highest_filled_state_shares": {"Si": 0.0, "O": 0.95, "Hf": 0.05, "Zr": 0.0, "Sr": 0.0}, "lowest_empty_state_shares": {"Si": 0.42, "O": 0.57, "Hf": 0.0, "Zr": 0.0, "Sr": 0.0}, "threshold_shift_V": -3.517, "largest_force_left_eV_per_angstrom": 1.146, "dopants": {"Sr": {"effective_coordination_number": 4.86, "oxygen_bond_angstrom": 2.504, "share_of_its_oxygens_on_Si": 0.48, "share_of_its_oxygens_on_Hf": 0.38}, "Zr": {"effective_coordination_number": 5.28, "oxygen_bond_angstrom": 2.085, "share_of_its_oxygens_on_Si": 0.29, "share_of_its_oxygens_on_Hf": 0.47}}, "Si_O_Si_bridges": 45, "oxygens_on_one_Si": 6, "O_O_bonds": 0}, "structure_from_the_learned_potentials": {"cell_angstrom": [10.5, 10.5, 29.0], "elements": "Si Si Si Si O Si O O O O O O O O Si O Si O O O O Si Si O Si O Si Si O Si O Si O O Si O O Si Si O Si O O O Si O Si O O O O O O O O Si O O O Si O O O O O O Si O O O Si O O O O Hf Hf Hf O O Hf O Hf O Hf O O Hf O O Hf Hf O O Hf Hf O O Hf Hf O O O O Hf O O Hf O Hf O O Hf O O O O O O O Hf O O O O Hf Hf O O O O O Hf Hf O O O O O O O O Hf Hf Zr O O O Sr Sr Zr O O Zr Zr Sr O O O O O O O Sr", "tags": "10110101010010101001100110010000001010010001110011011111001011010101111012222222211112211112212111111122111221212121221211121121221112221212222211111111111111111111", "positions_angstrom": [[5.435, 9.743, 12.775], [0.029, 0.477, 6.157], [5.504, 1.143, 10.8], [1.357, 1.06, 9.83], [0.359, 4.674, 5.518], [9.429, 2.536, 10.913], [9.82, 3.483, 7.54], [9.129, 1.156, 11.718], [0.684, 6.24, 7.727], [7.074, 1.006, 10.659], [0.181, 1.954, 5.505], [3.672, 9.9, 7.809], [10.327, 7.503, 9.995], [10.15, 7.222, 5.529], [4.511, 3.858, 9.49], [7.643, 7.976, 5.607], [10.001, 6.705, 8.707], [6.54, 6.491, 7.405], [8.519, 3.264, 5.237], [4.832, 10.475, 9.914], [0.326, 2.485, 13.907], [5.299, 6.483, 8.416], [2.772, 0.63, 7.208], [4.143, 4.195, 12.938], [8.132, 10.302, 11.23], [7.267, 3.893, 7.459], [9.726, 9.904, 8.678], [3.029, 4.786, 11.937], [4.418, 3.445, 7.908], [9.18, 8.419, 6.033], [9.658, 9.838, 5.357], [4.358, 3.107, 6.338], [4.987, 6.878, 5.326], [2.139, 1.494, 8.436], [0.213, 3.924, 13.246], [1.559, 10.446, 6.365], [6.872, 9.41, 11.998], [0.732, 6.16, 6.097], [6.57, 6.749, 5.816], [5.247, 7.986, 9.017], [3.713, 6.039, 5.989], [9.44, 8.628, 7.652], [3.912, 6.239, 7.593], [5.205, 2.656, 10.292], [4.166, 9.219, 9.205], [3.201, 6.416, 11.772], [8.556, 4.02, 8.414], [9.779, 0.637, 7.601], [5.058, 0.789, 12.33], [9.358, 6.709, 12.263], [2.232, 6.563, 5.596], [0.2, 2.234, 9.974], [5.483, 5.259, 9.504], [10.169, 4.982, 14.321], [8.364, 3.315, 9.851], [10.199, 7.901, 11.68], [7.074, 5.351, 5.166], [8.817, 5.601, 8.737], [9.559, 3.76, 11.987], [9.993, 3.36, 5.928], [9.456, 9.32, 11.908], [2.139, 0.872, 11.167], [3.708, 4.437, 5.641], [0.624, 10.089, 9.436], [3.584, 1.677, 6.249], [1.534, 4.458, 12.438], [7.146, 3.866, 5.834], [3.208, 4.259, 10.356], [2.981, 8.501, 10.054], [8.481, 9.795, 9.656], [2.901, 7.99, 11.604], [5.812, 2.971, 5.604], [0.76, 2.906, 20.012], [0.729, 6.68, 23.781], [7.732, 6.68, 23.774], [4.232, 0.061, 22.304], [5.981, 2.726, 23.404], [7.732, 0.063, 22.305], [5.982, 4.196, 22.011], [9.484, 6.725, 21.818], [9.481, 2.726, 23.411], [6.038, 3.28, 18.148], [4.185, 9.641, 18.504], [9.584, 3.093, 18.11], [0.723, 9.512, 18.618], [5.983, 6.724, 21.818], [9.482, 4.197, 22.02], [4.382, 4.517, 18.211], [7.768, 2.87, 19.884], [6.005, 5.835, 18.134], [7.864, 9.624, 18.275], [7.732, 5.311, 22.301], [7.728, 3.874, 23.831], [0.777, 5.565, 20.185], [0.732, 5.313, 22.307], [7.808, 4.351, 18.392], [4.269, 5.602, 20.083], [7.751, 8.126, 19.842], [0.744, 4.331, 18.547], [2.462, 1.815, 19.75], [5.668, 0.667, 18.065], [9.638, 0.424, 18.172], [2.478, 1.477, 21.821], [2.48, 9.449, 22.02], [9.484, 1.734, 19.694], [7.775, 7.215, 15.739], [2.18, 2.903, 17.767], [0.73, 0.064, 22.307], [5.983, 1.474, 21.821], [6.008, 7.083, 19.706], [2.478, 6.728, 21.823], [7.587, 10.454, 16.446], [4.232, 5.312, 22.302], [5.944, 8.572, 18.085], [4.233, 6.678, 23.777], [6.76, 5.032, 13.843], [9.481, 9.448, 22.015], [4.232, 3.871, 23.829], [4.205, 0.392, 20.178], [5.982, 9.446, 22.014], [5.945, 1.849, 19.648], [7.696, 0.345, 19.984], [7.75, 5.603, 20.126], [0.731, 1.431, 23.782], [9.614, 5.612, 18.216], [9.464, 6.986, 19.686], [2.481, 2.725, 23.407], [2.444, 8.396, 18.179], [7.73, 9.122, 23.831], [0.728, 9.123, 23.832], [9.551, 8.428, 18.128], [4.12, 2.944, 19.67], [2.515, 6.945, 19.686], [2.48, 7.976, 23.408], [4.232, 9.12, 23.831], [0.732, 3.874, 23.834], [2.466, 5.513, 18.199], [7.732, 1.431, 23.78], [2.378, 0.398, 18.318], [4.231, 1.429, 23.776], [2.482, 4.198, 22.018], [9.481, 1.477, 21.824], [5.982, 7.974, 23.404], [9.48, 7.975, 23.404], [2.574, 1.248, 16.407], [4.585, 4.817, 16.13], [1.029, 0.498, 15.623], [3.966, 10.135, 16.466], [7.551, 5.348, 11.61], [0.834, 0.31, 13.074], [5.785, 0.621, 15.824], [4.095, 2.07, 15.353], [5.633, 9.635, 14.365], [5.238, 3.704, 14.629], [8.342, 5.582, 15.022], [5.504, 7.37, 15.938], [7.969, 4.238, 16.384], [0.728, 8.08, 20.028], [6.626, 2.211, 14.938], [4.107, 8.775, 12.409], [0.704, 0.317, 20.211], [4.237, 8.123, 19.942], [1.312, 8.221, 12.083], [9.186, 1.872, 15.891]]}, "structure_after_r2SCAN": {"cell_angstrom": [10.5, 10.5, 29.0], "elements": "Si Si Si Si O Si O O O O O O O O Si O Si O O O O Si Si O Si O Si Si O Si O Si O O Si O O Si Si O Si O O O Si O Si O O O O O O O O Si O O O Si O O O O O O Si O O O Si O O O O Hf Hf Hf O O Hf O Hf O Hf O O Hf O O Hf Hf O O Hf Hf O O Hf Hf O O O O Hf O O Hf O Hf O O Hf O O O O O O O Hf O O O O Hf Hf O O O O O Hf Hf O O O O O O O O Hf Hf Zr O O O Sr Sr Zr O O Zr Zr Sr O O O O O O O Sr", "tags": "10110101010010101001100110010000001010010001110011011111001011010101111012222222211112211112212111111122111221212121221211121121221112221212222211111111111111111111", "positions_angstrom": [[5.425, 9.873, 12.658], [0.029, 0.477, 6.157], [5.646, 1.217, 10.678], [1.364, 0.999, 9.836], [0.359, 4.674, 5.518], [9.558, 2.516, 10.951], [9.82, 3.483, 7.54], [9.223, 1.139, 11.774], [0.684, 6.24, 7.727], [7.223, 1.086, 10.656], [0.181, 1.954, 5.505], [3.672, 9.9, 7.809], [10.312, 7.456, 10.022], [10.15, 7.222, 5.529], [4.552, 3.874, 9.463], [7.643, 7.976, 5.607], [9.999, 6.711, 8.704], [6.54, 6.491, 7.405], [8.519, 3.264, 5.237], [5.066, 10.555, 9.71], [1.173, 2.602, 13.917], [5.299, 6.483, 8.416], [2.772, 0.63, 7.208], [4.555, 4.577, 12.594], [8.192, 10.315, 11.248], [7.267, 3.893, 7.459], [9.726, 9.904, 8.678], [3.251, 4.987, 11.8], [4.418, 3.445, 7.908], [9.18, 8.419, 6.033], [9.658, 9.838, 5.357], [4.358, 3.107, 6.338], [4.987, 6.878, 5.326], [2.139, 1.494, 8.436], [0.618, 3.986, 13.26], [1.559, 10.446, 6.365], [6.87, 9.476, 11.917], [0.732, 6.16, 6.097], [6.57, 6.749, 5.816], [5.238, 7.982, 9.022], [3.713, 6.039, 5.989], [9.44, 8.628, 7.652], [3.912, 6.239, 7.593], [5.392, 2.731, 10.185], [4.249, 9.292, 9.186], [3.299, 6.577, 11.412], [8.556, 4.02, 8.414], [9.779, 0.637, 7.601], [5.025, 0.876, 12.126], [9.407, 6.66, 12.33], [2.232, 6.563, 5.596], [0.188, 2.15, 9.878], [5.525, 5.264, 9.467], [10.305, 4.82, 14.368], [8.485, 3.372, 9.9], [10.215, 7.861, 11.692], [7.074, 5.351, 5.166], [8.817, 5.601, 8.737], [9.936, 3.627, 12.059], [9.993, 3.36, 5.928], [9.454, 9.27, 11.889], [2.055, 0.82, 11.219], [3.708, 4.437, 5.641], [0.646, 10.036, 9.386], [3.584, 1.677, 6.249], [1.795, 4.756, 12.436], [7.146, 3.866, 5.834], [3.238, 4.257, 10.282], [2.998, 8.766, 10.047], [8.498, 9.789, 9.662], [2.917, 8.131, 11.541], [5.812, 2.971, 5.604], [0.592, 3.91, 19.362], [0.585, 7.672, 23.122], [7.589, 7.671, 23.115], [4.088, 1.052, 21.644], [5.838, 3.717, 22.745], [7.588, 1.054, 21.646], [5.838, 5.188, 21.352], [9.34, 7.716, 21.159], [9.337, 3.716, 22.752], [5.87, 4.159, 17.505], [4.012, 10.531, 17.855], [9.363, 4.048, 17.479], [0.574, 10.526, 17.73], [5.839, 7.715, 21.159], [9.338, 5.188, 21.361], [4.247, 5.47, 17.657], [7.579, 3.831, 19.277], [5.953, 6.719, 17.581], [7.69, 10.567, 17.735], [7.588, 6.302, 21.642], [7.584, 4.864, 23.172], [0.581, 6.55, 19.497], [0.588, 6.304, 21.648], [7.628, 5.277, 17.816], [4.156, 6.567, 19.441], [7.614, 9.085, 19.223], [0.56, 5.28, 17.87], [2.251, 2.747, 19.099], [5.658, 1.498, 17.43], [9.364, 1.408, 17.564], [2.334, 2.468, 21.162], [2.337, 10.44, 21.361], [9.322, 2.707, 19.087], [8.277, 7.949, 14.965], [1.839, 3.743, 17.018], [0.586, 1.054, 21.648], [5.84, 2.465, 21.162], [5.869, 8.048, 19.095], [2.334, 7.719, 21.164], [7.512, 11.157, 15.812], [4.088, 6.303, 21.643], [5.797, 9.438, 17.424], [4.09, 7.669, 23.118], [6.838, 5.896, 13.43], [9.337, 10.439, 21.356], [4.089, 4.862, 23.17], [4.112, 1.337, 19.514], [5.839, 10.437, 21.355], [5.773, 2.755, 19.018], [7.527, 1.324, 19.414], [7.644, 6.56, 19.486], [0.587, 2.422, 23.123], [9.435, 6.554, 17.478], [9.359, 7.958, 18.997], [2.338, 3.716, 22.748], [2.341, 9.317, 17.487], [7.586, 10.113, 23.172], [0.585, 10.114, 23.173], [9.374, 9.385, 17.458], [3.912, 3.875, 18.977], [2.33, 7.92, 19.016], [2.336, 8.967, 22.749], [4.088, 10.111, 23.172], [0.588, 4.865, 23.175], [2.318, 6.392, 17.585], [7.588, 2.422, 23.121], [2.345, 1.374, 17.677], [4.087, 2.42, 23.117], [2.338, 5.189, 21.359], [9.337, 2.468, 21.165], [5.838, 8.965, 22.745], [9.337, 8.966, 22.745], [2.339, 2.194, 15.718], [4.518, 5.785, 15.625], [0.875, 0.63, 15.695], [3.748, 11.101, 15.783], [7.374, 5.401, 11.386], [0.805, 0.181, 13.29], [5.66, 1.312, 15.312], [4.163, 3.016, 15.056], [5.624, 9.976, 14.21], [5.553, 4.491, 14.5], [8.612, 6.227, 14.431], [5.923, 7.928, 15.434], [7.524, 5.068, 15.711], [0.601, 9.048, 19.254], [6.702, 2.79, 14.329], [4.13, 8.859, 12.365], [0.561, 1.322, 19.475], [4.076, 9.076, 19.307], [1.324, 8.209, 12.068], [8.976, 2.648, 15.474]]}, "run_times": ["melt and quench of 2 cells with the learned potential PET-MAD, 64 runs (164 atoms): 3,184 to 4,962 s each on 4 vCPUs (AMD EPYC, Intel Xeon).", "r²SCAN relaxation, 128 runs (164 atoms): 120 to 1,260 s each on 16 vCPUs (AMD EPYC, Intel Xeon).", "HSE06 single point, 4 runs (164 atoms): 461 to 1,024 s each on 16 vCPUs (AMD EPYC, Intel Xeon)."]}